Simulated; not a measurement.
{"formula": "CuHPO4", "space_group": "R-3", "property": "band gap", "method": {"name": "HSE06, without phonons or spin–orbit coupling", "program": "dft", "known_error": "In our tests on nine magnetic oxides of copper, HSE06's gap was always wider than the measured one, by 1.4 eV on average."}, "notes": ["Whether the gap is direct is judged in the zone of the magnetic cell, which is twice as large as the crystal's primitive cell and folds its bands.", "Excitations within a partly filled d shell can absorb light far below this gap.", "The remaining notes are on the crystal's structure and ground state.", "r²SCAN can choose the wrong magnetic order, or give one to a crystal that really has none."], "values": {"band_gap_eV": 4.18, "gap_type": "indirect", "least_direct_gap_eV": 4.22, "sizes_of_the_largest_moments_within_atomic_spheres_μB": {"Cu": 0.78}}, "structure": {"cell": {"a": 16.051, "c": 6.656}, "sites": [["Cu", "18f", 0.0111, 0.2625, 0.1769], ["H", "18f", 0.0239, 0.8574, 0.2943], ["P", "18f", 0.0655, 0.4997, 0.2494], ["O", "18f", 0.0091, 0.6057, 0.7205], ["O", "18f", 0.025, 0.5658, 0.3095], ["O", "18f", 0.0464, 0.1788, 0.7263], ["O", "18f", 0.085, 0.234, 0.3632]], "relaxed_in": "r²SCAN", "starting_structure": "a measured one from the Crystallography Open Database"}, "ground_state": {"method": "r²SCAN", "program": "dft", "energy_above_hull_meV_per_atom": 0, "band_gap_eV": 1.64, "magnetic_order": "antiferromagnetic"}, "run_times": {"this_property": ["HSE06 single point with band energies (84 atoms, 4 k-points, bands at 3 k-points, spin-polarised): 2.5 min on 32 vCPUs (AMD EPYC)."]}}